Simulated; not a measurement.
{"formula": "Sc4Rh5Ga", "space_group": "P4/mmm", "property": "optical response and colour of a metal", "method": {"name": "r²SCAN", "program": "dft", "known_error": "In our tests on 21 metals, its reflectance near 633 nm missed the measured one by 4 percentage points in the median, but by 19 to 28 in copper, TiN and AuAl₂, and in an earlier test by 38 in VN."}, "notes": ["The spectrum is that of independent particles, without local fields or spin–orbit coupling. The free electrons' damping isn't calculated, but taken as 0.1 eV. The transitions between bands are smeared by 0.1 eV, and their lifetimes, which would smooth peaks and dips, are left out.", "A reflectance is a flat surface's at normal incidence, and the colour is that of its mirror reflection in daylight. They and ε are means over polarisations. The film is free-standing and has that mean ε, and the sunlight is AM1.5G. The sphere is far smaller than the wavelength, and a value for a range is a mean over photon energy. The dip is the lowest clear local minimum from 390 to 750 nm, and its place is only rough.", "The lowest plasmon is taken as the first energy at which ε₁ rises through zero with an ε₂ under 2, or under 5 if that zero is sharp. The strongest peak of energy loss can lie far higher. Over 8 eV ε₁ often grazes zero, so the plasmon can be many eV wide, and another zero could have counted. Its energy hasn't been tested against measurement."], "values": {"unscreened_plasma_energy_of_free_electrons_eV": 2.71, "least_unscreened_plasma_energy_over_polarisations_eV": 2.26, "polarisation_of_plasmon_and_onset": "across c", "lowest_plasmon_eV": 11.35, "interband_onset_eV": null, "reflectance_percent": {"450 nm": 33, "550 nm": 45, "633 nm": 52, "650 nm": 53}, "permittivity_at_633_nm": {"ε1": -3.0, "ε2": 13}, "dip_in_reflectance": {"wavelength_nm": 410, "reflectance_percent": 32}, "interband_ε2": {"0.5 eV": 119, "0.75 eV": 72, "1 eV": 43, "1.25 eV": 25, "1.5 eV": 18, "2 eV": 13, "3 eV": 8.1, "5 eV": 13}, "plasmonic_quality_−ε1/ε2_at_633_nm": 0.23, "colour_CIELAB": {"L*": 73, "a*": 3, "b*": 14, "C*": 15}, "sunlight_absorbed_by_an_opaque_piece_percent": 43, "daylight_through_a_10_nm_film_percent": 39, "width_of_hyperbolic_range_eV": 0.0, "absorption_of_a_small_sphere_in_water_um2_per_um3": {"400 to 700 nm": 20, "700 to 1350 nm": 6.1}, "mean_interband_ε2_from_800_to_2500_nm": 49}, "structure": {"cell": {"a": 3.184, "c": 15.685}, "sites": [["Sc", "2g", 0, 0, 0.103], ["Sc", "2g", 0, 0, 0.3086], ["Rh", "1c", 0.5, 0.5, 0], ["Rh", "2h", 0.5, 0.5, 0.205], ["Rh", "2h", 0.5, 0.5, 0.4101], ["Ga", "1b", 0, 0, 0.5]], "relaxed_in": "r²SCAN", "starting_structure": "a calculated one from the Alexandria database"}, "ground_state": {"method": "r²SCAN", "program": "dft", "energy_above_hull_meV_per_atom": 45, "magnetic_order": "none"}, "notes_on_the_results": {"notes": ["The free electrons' plasma energy is 2.71 eV (2.9 across c and 2.3 along c). The plasmon is given for light polarised across c, where the crystal conducts best. That polarisation's ε₁ first rises through zero at 2.39 eV, but with an ε₂ of 8.9 that is too damped to count as a plasmon. The lowest zero that is sharp, or has little loss, is the plasmon at 11.35 eV.", "Up to 8 eV, the mean ε₂ of the transitions between bands has a local peak of 21 at 4.5 eV. For light polarised across c, the ε₂ of the transitions between bands is already over 1 at 0.3 eV, the lowest energy that is looked at, so no onset is given. A clear window, in which it stays under 1 just above the plasmon, is looked for only where the plasmon lies under 5 eV.", "Between 0.5 and 5 eV, a small sphere of it in water absorbs with its most prominent peak at 2.42 eV, where its cross-section for each volume is 25 μm² per μm³ and ε is 0.36 + 8.7i. By 5 eV that cross-section has risen further, to 39. The sphere's plasmon needs ε₁ near −3.5 and a small ε₂.", "From 0.3 eV, the lowest energy that is looked at, to 0.48 eV, ε₁ is negative for one polarisation and positive for another. But to count as hyperbolic it has to be larger in size than ε₂ in both, and no such range is 0.05 eV wide. Within that stretch it comes nearest at 0.37 eV, where ε is −35 + 168i across c and 39 + 178i along c."]}, "run_times": {"this_property": ["r²SCAN single point with independent-particle optics (10 atoms, 392 k-points, 166 bands, k·p interpolation between the k-points): 3.5 min on 4 vCPUs (Intel Xeon)."]}}